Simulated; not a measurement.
{"formula": "Sr2CaWO6", "space_group": "P2_1/c", "property": "relaxed structure and ground state", "method": {"name": "AM05", "program": "VASP 6.6.1", "in_general": "The crystal is relaxed with density functional theory in VASP, a plane-wave PAW code, using AM05, a GGA functional, with spin. DFT starts from a learned potential's guess (PET-MAD or PET-OMat) where that lies near the starting structure, and from the starting structure too where the guess goes far. A few collinear magnetic orders are tried wherever a moment survives, and the relaxation keeps the starting symmetry unless such an order lowers it. All this is at 0 K, for perfectly ordered crystals, without zero-point energy, spin–orbit coupling, a Hubbard U or long-range dispersion forces. VASP gives the energies, forces and stresses, and our own optimiser moves the atoms and the cell, with the stress corrected for the finite cutoff."}, "structure": {"cell": {"a": 5.738, "b": 5.875, "c": 9.998, "beta": 125.23}, "sites": [["Sr", "4e", 0.2372, 0.045, 0.7482], ["Ca", "2a", 0, 0, 0], ["W", "2d", 0.5, 0, 0.5], ["O", "4e", 0.1899, 0.1881, 0.4585], ["O", "4e", 0.2654, 0.733, 0.449], ["O", "4e", 0.36, 0.03, 0.2734]], "relaxed_in": "AM05", "starting_structure": "a measured one from the Crystallography Open Database", "before_relaxation": {"space_group": "P2_1/c", "cell": {"a": 5.8, "b": 5.813, "c": 10.047, "beta": 125.23}, "sites": [["Sr", "4e", 0.2488, 0.0358, 0.7498], ["Ca", "2a", 0, 0, 0], ["W", "2d", 0.5, 0, 0.5], ["O", "4e", 0.181, 0.169, 0.458], ["O", "4e", 0.299, 0.717, 0.46], ["O", "4e", 0.355, 0.018, 0.276]]}}, "values": {"volume_Å3_per_atom": 13.77, "density_g_per_cm3": 5.97, "band_gap_eV": 3.17, "least_direct_gap_eV": 3.23, "magnetic_order": "none"}, "measured": ["Measured at 293 K: a = 5.800 Å, b = 5.813 Å, c = 10.047 Å and β = 125.23° (Madariaga et al., Acta Crystallographica B, 2010; COD 2104688). The relaxed volume is 0.5% smaller. In the measured cell, the relaxed fractional coordinates put every atom within 0.19 Å of its measured place."], "notes_on_the_results": {"notes": ["Relaxed Sr₂CaWO₆: space group P2_1/c, 20 atoms in the primitive cell, 13.77 Å³ per atom, 5.97 g/cm³", "Neighbours: Sr has 8 O at 2.48 to 2.93 Å [2 more O at 3.34 to 3.43 Å]. Ca has 6 O (4 at 2.29 and 2 at 2.31 Å) [CaO₆ octahedron, angles 87 to 93°]. W has 6 O at 1.93 Å [WO₆ octahedron]. O1 has 1 W at 1.93 Å, 1 Ca at 2.29 Å and 3 Sr (1 at 2.51, 1 at 2.76 and 1 at 2.87 Å). O2 has 1 W at 1.93 Å, 1 Ca at 2.31 Å and 3 Sr (1 at 2.52, 1 at 2.71 and 1 at 2.93 Å). O3 has 1 W at 1.93 Å, 1 Ca at 2.29 Å and 2 Sr at 2.48 and 2.57 Å. The shortest Sr–Ca distance is 3.36 Å and Sr–W 3.37 Å.", "DFT ends in this structure both from the starting structure and from a learned potential's guess.", "Elemental O couldn't be calculated in AM05, so there is no formation energy.", "Magnetism: no moments survive from a start with parallel spins.", "Band gap (AM05): 3.17 eV, indirect, from a point near k = (0.03, 0.37, 0.26) to Γ. The least direct gap is 3.23 eV, at Γ. Here k is in the reciprocal axes of the conventional cell."]}, "run_times": {"this_calculation": ["VASP, AM05 single point, 3 runs (20 atoms): from 4.3 min (72 k-points) to 9.6 min (24 k-points, spin-polarised, light settings) on 32 vCPUs (AMD EPYC), summing to 23 min.", "The learned potential PET-OMat, finite-difference Hessian to precondition DFT's relaxation, 2 runs (20 atoms): 10 to 11 s each on 4 vCPUs (AMD EPYC).", "VASP, AM05 relaxation, 2 runs (20 atoms): 4.0 min (12 k-points, 7 steps) and 4.5 min (24 k-points, 3 steps) on 32 vCPUs (AMD EPYC).", "VASP, AM05 single point with band energies (20 atoms, 36 k-points, bands at 149 k-points): 8.1 min on 32 vCPUs (AMD EPYC).", "Together these used 21 vCPU-hours."]}}